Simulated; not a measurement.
{"formula": "Nb2FeNiSn2", "space_group": "I-42d", "property": "elastic stiffness", "method": {"name": "r²SCAN, from the stresses under strains of about 1% with the atoms relaxed, at 0 K", "program": "dft", "known_error": "In our tests of r²SCAN on semiconductors and insulators without moments, the bulk modulus was typically 6% from the measured one (167 crystals), and the shear modulus 4%, mostly too high (57)."}, "notes": ["The constants are the independent ones, in Voigt's notation, with x along a and y in the plane of a and b.", "The first three moduli are a polycrystal's, as Hill's means of Reuss's and Voigt's bounds, and they give the sound speeds and the Debye temperature. The hydrostatic bulk modulus is a single crystal's, in the limit of zero pressure. The minimum conductivity is Cahill's estimate of what vibrations alone would carry in the same solid fully disordered, at high temperature, and isn't the crystal's.", "An elastically stable crystal can still have unstable vibrations.", "The values leave out spin–orbit coupling.", "The remaining notes are on the crystal's structure and ground state.", "In an intermetallic compound, boride, carbide or silicide of a transition metal, the gap in r²SCAN can be too wide as well as too narrow."], "structure": {"cell": {"a": 5.955, "c": 11.897}, "sites": [["Nb", "8d", 0.2378, 0.25, 0.125], ["Fe", "4a", 0, 0, 0], ["Ni", "4b", 0, 0, 0.5], ["Sn", "8d", 0.745, 0.25, 0.125]], "relaxed_in": "r²SCAN", "starting_structure": "a calculated one from the Open Quantum Materials Database"}, "values": {"bulk_modulus_GPa": 164, "shear_modulus_GPa": 81.8, "young_modulus_GPa": 210, "poisson_ratio": 0.29, "elastically_stable": true, "elastic_constants_GPa": {"C11": 301, "C12": 94.0, "C13": 94.3, "C33": 305, "C44": 70.6, "C66": 67.2}, "density_g_per_cm3": 8.47, "hydrostatic_bulk_modulus_GPa": 164, "bulk_modulus_bounds_GPa": [164, 164], "shear_modulus_bounds_GPa": [80.2, 83.3], "universal_anisotropy_index": 0.2, "bulk_over_shear_modulus": 2.0, "young_moduli_along_x_y_z_GPa": [257, 257, 260], "linear_compressibilities_along_x_y_z_per_TPa": [2.05, 2.05, 2.01], "longitudinal_sound_speed_km_per_s": 5.68, "transverse_sound_speed_km_per_s": 3.11, "mean_sound_speed_km_per_s": 3.46, "debye_temperature_K": 397, "minimum_lattice_thermal_conductivity_W_per_m_K": 0.98}, "ground_state": {"method": "r²SCAN", "program": "dft", "energy_above_hull_meV_per_atom": 0, "magnetic_order": "none"}, "run_times": {"this_property": ["r²SCAN relaxation in a fixed cell for the elastic constants, 4 runs (12 atoms, 245 k-points): from 24 s to 35 s (both of those: 4 steps) on 16 vCPUs (AMD EPYC), summing to 1.9 min."]}}